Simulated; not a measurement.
{"formula": "La2Al2Ge", "space_group": "Cmcm", "property": "phonon-limited electrical resistivity", "method": {"name": "An attempt at harmonic phonons and their coupling to each spin's electrons by linear response in PBEsol, without spin–orbit coupling, and then at the Boltzmann equation with the spins held as they came out, whose result our own script scales to the converged plasma energies", "program": "dft"}, "notes": ["Magnons and disorder of the spins are left out. They add to the resistivity and mix the two spins' currents, the more so the nearer the ordering temperature is, which isn't calculated here.", "These numbers are for spins that are held in order, which can itself make directions differ. If the real crystal orders only below 300 K, or not at all, then at 300 K its current isn't polarised, and any disordered moments may scatter more than the phonons do.", "It's in PBEsol since the DFT code's linear response in r²SCAN doesn't take magnets.", "The remaining notes are on the crystal's structure and ground state.", "r²SCAN can give a metal moments that are too large, or that the real one lacks, and can choose the wrong order."], "caution": "Some of these results are doubtful; see the notes after them.", "values": {"resistivity_300K_microohm_cm": null}, "structure": {"cell": {"a": 4.17, "b": 27.106, "c": 4.58}, "sites": [["La", "4c", 0, 0.0745, 0.25], ["La", "4c", 0, 0.705, 0.25], ["Al", "4c", 0, 0.3814, 0.25], ["Al", "4c", 0, 0.4766, 0.25], ["Ge", "4c", 0, 0.8268, 0.25]], "relaxed_in": "r²SCAN", "starting_structure": "a calculated one from the Materials Project"}, "ground_state": {"method": "r²SCAN", "program": "dft", "energy_above_hull_meV_per_atom": 2, "magnetic_order": "ferromagnetic", "kind_of_order_is_decided_in_this_method": false}, "notes_on_the_results": {"notes": ["No value is given. Its moments change by 100% with the smearing and k-points of the linear response, so they are too fragile for it.", "The run's numbers follow all the same. They may be far off.", "The DFT code relaxed the crystal again in PBEsol, starting from the ground state's magnetic order, where its volume is 3.6% smaller. The moments within its atoms' spheres are 36% below the ground state's, and its net moment is 0.38 μB per formula unit, against the ground state's 0.54. Linear response gave its harmonic phonons and their coupling to each spin's electrons, on a mesh that stands for a supercell 12 Å wide.", "With the spins held as they came out, the Boltzmann equation gives a perfect crystal 105 μΩ cm from phonons at 300 K, as the inverse of its mean conductivity. It is 68.4 along a, 164 along b and 126 along c. The mean free path, weighted by the current, is 2.42 nm. That is so short that a real crystal's resistivity would begin to saturate.", "Carriers, in PBEsol: those of each spin have a plasma energy of 1.91 eV and 0.53 states per eV per atom, with λ = 0.61 and λ_tr = 0.70. λ_tr counts each collision by how much it turns the current.", "The two spins conduct alike along every direction, so the current isn't polarised.", "By Drude's formula, the resistivity is scaled from the plasma energies on the Fermi surface's mesh to the converged ones. On half as many points along each axis of that mesh, it differs by up to 2%. For any spin that carries much of the current, the full mesh's density of states is within 3% of the converged one. The phonons' own mesh wasn't refined. The phonons were calculated directly at none of the wavevectors that would double the primitive cell, so an instability there could be missed.", "The remaining notes are on the crystal's structure and ground state.", "The magnetic order is undecided, since the lowest states are too close to rank with confidence."], "on_the_method": {"known_error": "It leaves out magnons and disorder of the spins, and in our tests it gave 0.24 to 0.79 times the measured resistivities of seven magnets that are ordered at 300 K, and Fe's current a polarisation of 21%, against 77% measured in a film (arXiv:2412.20531). Those runs had passed the checks that this one failed."}}, "run_times": {"this_property": ["PBEsol single point (10 atoms, 48 k-points, spin-polarised): 15 s on 4 vCPUs (AMD EPYC).", "PBEsol single point (10 atoms, 495 k-points, spin-polarised): 16 s on 16 vCPUs (AMD EPYC).", "PBEsol relaxation (10 atoms, 160 k-points, spin-polarised, 6 steps): 15 s on 16 vCPUs (Intel Xeon).", "PBEsol DFPT electron–phonon coupling with its ground state and Boltzmann resistivity (10 atoms, 243 k-points, 9-point q-mesh, 4,608-point fine k- and q-mesh, spin-polarised): 4.4 h on 60 vCPUs (Intel Xeon).", "Together these used 265 vCPU-hours."]}}